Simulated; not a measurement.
{"formula": "Ca2ErRuO6", "space_group": "P2_1/c", "property": "Mössbauer parameters", "of": {"nucleus": "99Ru"}, "method": {"name": "r²SCAN", "program": "our DFT code", "known_error": "In our tests its isomer shifts missed 11 measured ones by 0.06 mm/s on average, of a range of 1.9."}, "notes": ["The parameters are for atoms at rest. Velocities are for the γ ray of 89.4 keV. The coupling is eQVzz, for the excited level's tabulated quadrupole moment Q of +231 mb (Stone, IAEA, INDC(NDS)-0833, 2021).", "The hyperfine field rests on the calculated magnetic order, leaves out its orbital and dipolar parts, which can be as large, and isn't given as a value. In our tests on two oxides, with parallel spins, it was 0.9 and 2.9 times the measured one.", "The isomer shift is against Ru metal, from the density at the nucleus by a straight line that is fitted to the measured shifts of 11 sites. Four of those are complex ions, which we calculated in salts of our own choice. We haven't compared this nucleus's calculated couplings with measured ones. Any hyperfine field from the 4f moments of Er is left out.", "The gradients are those of the magnetic state, whose order, uneven filling of the orbitals or slight distortion can give a site a gradient or an asymmetry that the structure's symmetry forbids.", "The gradient at Ru depends on how its open d shell is filled, which spin–orbit coupling, left out here, can change. In our tests on four salts of Fe with nearly degenerate d orbitals, the splittings were mostly 1.6 to 3 times too large.", "The remaining notes are on the crystal's structure and ground state.", "Er is calculated as trivalent, with its 4f electrons held in the core, so their moment and levels are left out. Its PAW file is pslibrary's, regenerated with an added f projector that was set by agreement with VASP.", "r²SCAN can choose the wrong magnetic order, or give one to a crystal that really has none."], "caution": "The crystal's structure or ground state is in some doubt; see the notes after the results.", "structure": {"cell": {"a": 5.522, "b": 5.736, "c": 9.628, "beta": 124.53}, "sites": [["Ca", "4e", 0.2652, 0.0566, 0.749], ["Er", "2a", 0, 0, 0], ["Ru", "2d", 0.5, 0, 0.5], ["O", "4e", 0.1601, 0.041, 0.2667], ["O", "4e", 0.2675, 0.6871, 0.0531], ["O", "4e", 0.3786, 0.2166, 0.0598]], "relaxed_in": "r²SCAN", "starting_structure": "a calculated one from the Alexandria database"}, "values": {"sites": {"Ru": {"isomer_shift_mm_per_s": 0.07, "quadrupole_coupling_mm_per_s": -0.1, "Vzz_1e21_V_per_m2": -1.24, "asymmetry": 0.8, "Vzz_axis": "at 23° to its shortest bond (to O)", "contact_hyperfine_field_T": null}}}, "ground_state": {"method": "r²SCAN", "program": "our DFT code", "energy_above_hull_meV_per_atom": 0, "magnetic_order_without_4f_moments": "antiferromagnetic"}, "notes_on_the_results": {"notes": ["At Ru the calculation gives a contact hyperfine field of size 50.1 T.", "By Löwdin's projections, Ru's d orbitals hold 5.92 electrons, and dxy + dx²−y² − (dxz + dyz)/2 − dz² is 0.00, with z along the axis of Vzz. These counts move charge from anions to cations, so they compare only between sites with like neighbours, and to about 0.03 electron. A positive imbalance makes Vzz more positive, but uneven p orbitals, which aren't counted, often outweigh it.", "The remaining notes are on the crystal's structure and ground state.", "Learned potentials relaxed some other structures of this formula and put them higher, and DFT didn't calculate them, so one may still be lower.", "Without a U, the gap in r²SCAN of a compound with moments on an open d shell can be several times too narrow.", "The ground state leaves out spin–orbit coupling, which is strong on Ru, and can change or remove the moments, and with them the order and any gap."]}, "run_times": {"this_property": ["Our DFT code, r²SCAN single point with electric field gradients (20 atoms, 150 k-points, spin-polarised): 23 s on 16 vCPUs (AMD EPYC).", "Our DFT code, r²SCAN single point (20 atoms, 150 k-points, spin-polarised): 27 s on 16 vCPUs (AMD EPYC).", "Together these used 13 vCPU-minutes."]}}